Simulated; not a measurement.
{"formula": "Ca(VO)2(PO4)2·4H2O", "space_group": "P1", "property": "magnetic ordering temperature, exchange couplings and magnons", "method": {"name": "r²SCAN+U (U = 1 eV on V) fit to collinear orders' energies, with a classical Monte Carlo", "program": "The DFT code and UppASD 6.0.2", "known_error": "On oxides and fluorides with a U it was mostly too low, and came within a quarter of the measured ordering temperature for 7 of 9 in our first test but only 1 of 11 in a second, where it gave 0.1 to 2 times the measured one, and it was far too high for a ferromagnetic iodide."}, "notes": ["These values belong to the calculated collinear order, which may well not be the real one, and another order would have others.", "The couplings are from the energies of collinear orders, with the relaxed crystal held. 27 runs were made, in cells of up to 54 atoms. The k-meshes have 18 to 36 points.", "The Curie–Weiss temperature is much rougher than an ordering temperature, and can have the wrong sign where couplings compete.", "A coupling's neighbours are the number of such pairs that an atom of its first site has, on average.", "With the same couplings, quantum spins S would have mean-field and Curie–Weiss temperatures (S + 1)/S times as large as these classical ones.", "With a U the couplings and magnons may still be too strong. Classical spins order too low, which can hide that in the temperature.", "An element's sites are numbered as they come in the structure.", "The remaining notes are on the crystal's structure and ground state.", "r²SCAN+U can choose the wrong magnetic order, or give one to a crystal that really has none.", "A U can give moments to a compound with one d electron that really has none, as it does the metal SrVO₃, and VO₂, whose ions really pair."], "caution": "Some of these results are doubtful; see the notes after them.", "values": {"curie_temperature_K": 1.1, "mean_field_temperature_K": 3.4, "curie_weiss_temperature_K": 3.4, "model_keeps_the_order": true, "magnon_bandwidth_meV": 5.9, "spin_wave_stiffness_meV_Å2": 1.7, "exchange_stiffness_pJ_per_m": 0.01, "mean_spins_with_what_they_induce_μB": {"V1": 1.0, "V2": 1.0}, "chief_couplings": [{"pair": "V1–V2", "distance_Å": 4.55, "neighbours": 1, "J_meV": 0.43}, {"pair": "V1–V2", "distance_Å": 4.59, "neighbours": 1, "J_meV": 0.39}, {"pair": "V1–V2", "distance_Å": 4.68, "neighbours": 1, "J_meV": 0.35}, {"pair": "V1–V2", "distance_Å": 4.68, "neighbours": 1, "J_meV": 0.29}, {"pair": "V1–V2", "distance_Å": 5.96, "neighbours": 1, "J_meV": 0.01}, {"pair": "V1–V2", "distance_Å": 6.4, "neighbours": 1, "J_meV": 0.0}, {"pair": "V1–V2", "distance_Å": 8.01, "neighbours": 1, "J_meV": 0.0}, {"pair": "V1–V1", "distance_Å": 6.34, "neighbours": 2, "J_meV": -0.21}, {"pair": "V1–V1", "distance_Å": 6.34, "neighbours": 2, "J_meV": -0.1}, {"pair": "V1–V1", "distance_Å": 6.6, "neighbours": 2, "J_meV": 0.01}, {"pair": "V1–V1", "distance_Å": 7.69, "neighbours": 2, "J_meV": 0.0}, {"pair": "V2–V2", "distance_Å": 6.34, "neighbours": 2, "J_meV": -0.21}, {"pair": "V2–V2", "distance_Å": 6.34, "neighbours": 2, "J_meV": -0.08}, {"pair": "V2–V2", "distance_Å": 7.69, "neighbours": 2, "J_meV": 0.0}]}, "structure": {"cell": {"a": 6.343, "b": 6.34, "c": 6.6, "alpha": 72.9, "beta": 85.94, "gamma": 89.7}, "sites": [["Ca", "1a", -0.01, -0.0043, -0.0034], ["V", "1a", 0.206, 0.5335, 0.3622], ["V", "1a", 0.6956, 0.9661, 0.5416], ["H", "1a", 0.1087, 0.5596, 0.9425], ["H", "1a", 0.2989, 0.7265, 0.8581], ["H", "1a", 0.3391, 0.2174, 0.0672], ["H", "1a", 0.3481, 0.2858, 0.8155], ["H", "1a", 0.5467, 0.9977, 0.9304], ["H", "1a", 0.6056, 0.7549, 0.0399], ["H", "1a", 0.8198, 0.469, 0.827], ["H", "1a", 0.8355, 0.4012, 0.077], ["P", "1a", 0.1962, 0.0015, 0.4631], ["P", "1a", 0.6968, 0.5018, 0.4464], ["O", "1a", -0.0005, 0.9774, 0.6214], ["O", "1a", 0.1722, 0.8594, 0.3121], ["O", "1a", 0.2017, 0.6625, 0.9832], ["O", "1a", 0.1996, 0.4609, 0.6148], ["O", "1a", 0.2256, 0.2383, 0.3134], ["O", "1a", 0.346, 0.1603, 0.9438], ["O", "1a", 0.3846, 0.9281, 0.5984], ["O", "1a", 0.5178, 0.5759, 0.2946], ["O", "1a", 0.6527, 0.8838, 0.9197], ["O", "1a", 0.6681, 0.2613, 0.5815], ["O", "1a", 0.7057, 0.6364, 0.6066], ["O", "1a", 0.7401, 0.0263, 0.2884], ["O", "1a", 0.8971, 0.3783, 0.9462], ["O", "1a", 0.9004, 0.5401, 0.2961]], "relaxed_in": "r²SCAN+U (U = 1 eV on V)", "starting_structure": "a calculated one from the Materials Project"}, "ground_state": {"method": "r²SCAN+U", "program": "dft", "energy_above_hull_meV_per_atom": 0, "magnetic_order": "ferromagnetic", "kind_of_order_is_decided_in_this_method": false}, "notes_on_the_results": {"notes": ["They are fitted to E = −Σ J e·e over pairs of unit vectors, so a positive J favours parallel spins. There are 16 couplings, out to 8.0 Å, which take in those of longer bonds. Of the couplings, 2 are too small to tell from none, and taken as none. The fit misses the energies by 0.00 meV per spin, where those energies span 1.5 meV per spin.", "All of one atom's couplings add up to: V1 +0.88, V2 +0.90 meV.", "In the model this order is stable against every small turn, so no spiral, canting or other order lies lower.", "Couplings that oppose this order cancel 40% of those that favour it. The Monte Carlo's figure is sensitive to errors in that share.", "The magnons are from linear spin-wave theory without anisotropy. Their stiffness is the geometric mean of three principal values that run from 0.74 to 3.4 meV Å².", "The remaining notes are on the crystal's structure and ground state.", "The magnetic order is undecided, since the lowest states are too close to rank with confidence."]}, "run_times": {"this_property": ["r²SCAN+U single point, 27 runs (spin-polarised): from 11 s (27 atoms, 36 k-points) to 40 s (54 atoms, 3×3×3 k-mesh) on 16 vCPUs, summing to 12 min.", "UppASD, classical Heisenberg Monte Carlo temperature scan with the model's ground state and spin waves (2 spins and 14 couplings per cell, supercells of some thousands of spins): 32 s on 16 vCPUs (AMD EPYC).", "Together these used 3.3 vCPU-hours."]}}